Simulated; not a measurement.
{"formula": "SrSnO3", "space_group": "I4/mcm", "property": "Bader charges", "method": {"name": "r²SCAN, with Bader's analysis of the density", "program": "our DFT code", "known_error": "In our tests on over 100 crystals, our DFT code's and VASP's mean charges of an element differed by 0.01 e in the median, and by about 0.3 e at most, in perchlorates, where our DFT code's match a calculation with all the electrons."}, "notes": ["A Bader charge is not an oxidation state: in a salt it's usually smaller, and in an alloy it also counts how the atoms share the space.", "Our own script averages the atoms' charges, and gives any maximum of the density on a bond between two like atoms of a non-metal or metalloid to those atoms.", "The values leave out spin–orbit coupling.", "The remaining notes are on the crystal's structure and ground state.", "A real form can lie above another if it is made at high pressure or temperature. DFT can also misrank two forms, as r²SCAN puts rutile above anatase, and hcp Co above bcc.", "The gap in r²SCAN is typically 20 to 30% too narrow, by our tests."], "values": {"mean_charges_e": {"Sr": 1.63, "Sn": 2.6, "O": -1.41}, "mean_basin_volumes_Å3": {"Sr": 16.2, "Sn": 9.4, "O": 13.5}}, "structure": {"cell": {"a": 5.675, "c": 8.225}, "sites": [["Sr", "4b", 0, 0.5, 0.25], ["Sn", "4c", 0, 0, 0], ["O", "4a", 0, 0, 0.25], ["O", "8h", 0.1978, 0.6978, 0]], "relaxed_in": "r²SCAN", "starting_structure": "a calculated one from the Materials Project"}, "ground_state": {"method": "r²SCAN", "program": "our DFT code", "energy_above_hull_meV_per_atom": 7, "magnetic_order": "none"}, "notes_on_the_results": {"notes": ["The remaining notes are on the crystal's structure and ground state.", "The crystal lies 7 meV per atom above another structure of this formula, a measured one (COD 9014162) in space group Pnma."]}, "run_times": {"this_property": ["Our DFT code, r²SCAN single point with Bader charges (10 atoms, 7×7×7 k-mesh): 5 s on 4 vCPUs (AMD EPYC)."]}}